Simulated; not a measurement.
{"formula": "AgRh5Se8", "space_group": "F-43m", "property": "magnetic ground state among collinear orders", "method": {"name": "r²SCAN", "program": "dft", "known_error": "On metals with no moment on V to Ni or in an f shell in our tests, it told rightly whether a magnet has a net moment or is an antiferromagnet in 4 of 7, gave moments to 7 of 18 that have no magnetic order, and made weak magnets' moments several times too large. Its competing phases and elements may have used any of our builds. Put on one zero, their energies agreed within 0.13 meV per atom in nine of ten, but about one magnetic run in fifty ended in another state."}, "notes": ["The moments are spins alone, and a site's is that within a sphere whose radius is about 0.4 of its atom's shortest bond.", "A label such as Rh1 counts that element's sites, in the structure's order.", "r²SCAN can give a metal moments that are too large, or that the real one lacks, and can choose the wrong order."], "caution": "Some of these results are doubtful; see the notes after them.", "structure": {"cell": {"a": 10.461}, "sites": [["Ag", "4a", 0, 0, 0], ["Rh", "4c", 0.25, 0.25, 0.25], ["Rh", "16e", 0.626, 0.626, 0.626], ["Se", "16e", 0.3848, 0.3848, 0.3848], ["Se", "16e", 0.86, 0.86, 0.86]], "relaxed_in": "r²SCAN", "starting_structure": "a calculated one from the Alexandria database"}, "values": {"magnetic_order": "antiferromagnetic", "kind_of_order_is_decided_in_this_method": true, "net_moment_μB_per_formula_unit": 0.0, "site_moments_μB": {"Rh1": [0.72, -0.72]}, "list_of_orders": [{"order": "the ground state's order (spins opposed in 2/3 of the Rh1–Rh1 pairs at 7.40 Å)", "energy_meV_per_magnetic_atom": -10.3}, {"order": "parallel spins", "energy_meV_per_magnetic_atom": 0}, {"order": "no moments", "energy_meV_per_magnetic_atom": 7.5}, {"order": "spins opposed in half of the Rh1–Rh1 pairs at 7.40 Å", "energy_meV_per_magnetic_atom": 8.3}]}, "ground_state": {"method": "r²SCAN", "program": "dft", "energy_above_hull_meV_per_atom": 43}, "notes_on_the_results": {"notes": ["By their coarse meshes of k-points, the list's energies can be several meV off.", "Spins are opposed in 2/3 of the Rh1–Rh1 pairs at 7.40 Å and in none at 10.46 Å. The spins form alternating (100) layers, 5.2 Å apart.", "This is the lowest state found from eight collinear starts. The list's distances and energies, per magnetic atom, are from rougher runs with fewer k-points, on the structure relaxed from parallel spins. With the two compared states relaxed and with the full k-points, this state lies 11.0 meV per magnetic atom below parallel spins. The atoms that count as magnetic here are 1/5 of the Rh.", "The ground state leaves out spin–orbit coupling, which is strong on Rh, and can change or remove the moments, and with them the order and any gap."]}}